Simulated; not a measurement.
{"formula": "Ba2MgPt4In3", "space_group": "P-4m2", "property": "Bader charges", "method": {"name": "r²SCAN, with Bader's analysis of the density", "program": "our DFT code", "known_error": "In our tests on over 100 crystals, our DFT code's and VASP's mean charges of an element differed by 0.01 e in the median, and by about 0.3 e at most, in perchlorates, where our DFT code's match a calculation with all the electrons."}, "notes": ["Sites are numbered by element in the order of the structure's list, and are given only where an element's atoms differ by 0.05 e or more.", "A Bader charge is not an oxidation state: in a salt it's usually smaller, and in an alloy it also counts how the atoms share the space.", "Our own script averages the atoms' charges, and gives any maximum of the density on a bond between two like atoms of a non-metal or metalloid to those atoms.", "Electrons between the atoms, as in an electride, count as an atom's unless the density has a maximum there.", "The values leave out spin–orbit coupling."], "values": {"mean_charges_e": {"Ba": 1.32, "Mg": 1.49, "Pt": -1.41, "In": 0.5}, "charges_of_unlike_sites_e": {"Pt1": -1.04, "Pt2": -1.04, "Pt3": -1.78, "In1": 0.41, "In2": 0.55}, "mean_basin_volumes_Å3": {"Ba": 26.2, "Mg": 7.5, "Pt": 30.5, "In": 20.2}}, "structure": {"cell": {"a": 4.758, "c": 10.724}, "sites": [["Ba", "2g", 0, 0.5, 0.262], ["Mg", "1a", 0, 0, 0], ["Pt", "1c", 0.5, 0.5, 0.5], ["Pt", "1d", 0, 0, 0.5], ["Pt", "2g", 0, 0.5, 0.8735], ["In", "1b", 0.5, 0.5, 0], ["In", "2g", 0, 0.5, 0.6203]], "relaxed_in": "r²SCAN", "starting_structure": "a calculated one from the Alexandria database"}, "ground_state": {"method": "r²SCAN", "program": "our DFT code", "energy_above_hull_meV_per_atom": 48, "magnetic_order": "none"}, "run_times": {"this_property": ["Our DFT code, r²SCAN single point with Bader charges (10 atoms, 384 k-points): 38 s on 4 vCPUs (AMD EPYC)."]}}